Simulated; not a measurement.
{"material": "Cr₃Ge on 3C-SiC(110)", "family": "contacts to silicon carbide", "design": {"semiconductor": "3C-SiC", "face": "(110)", "contact": "Cr3Ge"}, "name": "Cr₃Ge on 3C-SiC(110)", "semiconductor": "3C-SiC", "semiconductor_face": "(110)", "contact": "Cr3Ge", "contact_structure": "A15", "contact_space_group": "Pm-3n", "spin": "none, so any magnetic order is left out", "terminating_element": null, "segregated_element": null, "method": "Periodic cells of alternating semiconductor and contact, each with two interfaces and its own orientation of the contact, which takes the strain. The learned potential PET-MAD chose each cell's endings and arrangement. Our DFT code then relaxed all but the semiconductor's middle in r²SCAN (PAW, 480 eV). A barrier joins r²SCAN's Fermi level to the bulk's HSE06 band edges through the electrostatic potential in that middle, with spin–orbit coupling in the valence edge. It and the interface energy are means of the cell's two interfaces. The interface energy is against the bulk semiconductor and the strained contact, whose strain energy is the learned potential's, at the chemical potentials given, which are in the middle of any range that is left free, and against the pure element for any added atoms. That with no reservoir has each cell at the potentials that favour it least, of those that the two crystals allow. A relaxation has settled once its forces are under 0.12 eV/Å and the next step promises under 0.03 eV, or once they are under 0.35 eV/Å and two steps have gained under 0.03 eV.", "check_against_measurements": {"summary": "This method failed its comparison with measurements on such contacts. Against 8 published barriers of cleanly laid or reacted contacts on bare 6H-SiC, it was 0.39 eV off (root mean square), and 0.18 eV too high on average. Seven more, on oxygen-covered 3C-SiC, were 0.71 eV too low. Over all 15, the difference between two contacts was 0.51 eV off, which is worse than the 0.41 eV of predicting none, and had the right sign in only 12 of 23 pairs that differ by 0.2 eV or more. Most compounds, and interface energies, are unchecked. The calculated gaps are 0.11 to 0.14 eV under the measured ones in Hara's thesis (Kyoto University). So these values are this method's, and aren't known to be a real contact's.", "properties": {}}, "notes": ["with one cell, the barrier is that of the arrangement found, and another search could give a different one", "every interface is clean and at 0 K; the search lets the outer 3 to 4 Å of each crystal mix, which for a reactive metal can take up most or all of the contact, as that may be only 11 Å thick", "the search is short and can miss the lowest arrangement, and the barriers have no image lowering or band bending", "the k-mesh is shifted to leave out the zone's centre, so states at a band's very edge aren't sampled; a negative barrier means that the Fermi level lies in the band, and its size is rough", "VASP supplied the band edges' small steps from the k-mesh to the true extrema, and the spin–orbit shift"], "electron_barrier_eV": 0.87, "hole_barrier_eV": 1.35, "hse06_band_gap_eV": 2.22, "interface_energy_J_per_m2": 2.88, "interface_energy_with_no_reservoir_J_per_m2": 2.92, "values_are": "means over the cells", "cells_without_a_result": 0, "barrier_standard_error_eV": 0.27, "barrier_standard_error_is": "from the 0.27 eV by which such a contact's cells usually scatter", "chemical_potentials_against_the_elements_eV": {"Si": -0.36, "C": -0.36, "Cr": -0.07, "Ge": -0.22}, "cells": [{"contact_face": "(110)", "contact_strains_percent": [-4.2, -4.2], "area_angstrom2": 53.6, "formula": "C56Cr44Ge16Si56", "electron_barrier_eV": 0.87, "hole_barrier_eV": 1.35, "interface_energy_J_per_m2": 2.88, "k_mesh": [4, 4, 1], "largest_force_eV_per_angstrom": 0.037, "relaxation_settled": true, "thickest_mixed_layer_angstrom": 0.0, "contact_atoms": 60, "contact_atoms_over_3.6_angstrom_from_the_semiconductors": 40, "structure_from_the_learned_potential": {"lattice_angstrom": [[6.157, 4.354, 0.0], [-6.157, 4.354, 0.0], [2.97, -2.187, 35.1]], "species": ["Cr", "Cr", "Cr", "Cr", "Cr", "Cr", "Cr", "Cr", "Ge", "Ge", "Ge", "Ge", "Cr", "Cr", "Cr", "Cr", "Si", "Si", "C", "C", "C", "C", "Si", "Si", "C", "C", "Si", "Si", "Si", "Si", "C", "C", "Si", "Si", "C", "C", "C", "C", "Si", "Si", "C", "C", "Si", "Si", "Si", "Si", "C", "C", "Si", "C", "Si", "C", "Si", "C", "Si", "C", "Si", "C", "Si", "C", "Si", "C", "Si", "C", "Si", "C", "Si", "C", "Si", "C", "Si", "C", "Si", "C", "Si", "C", "Si", "C", "Si", "C", "Si", "C", "Si", "C", "Si", "C", "Si", "C", "Si", "C", "Si", "C", "Si", "C", "Si", "C", "Si", "C", "Si", "C", "Si", "C", "Si", "C", "Si", "C", "Si", "C", "Si", "C", "Si", "C", "C", "C", "Si", "Si", "Si", "Si", "C", "C", "Si", "Si", "C", "C", "C", "C", "Si", "Si", "Cr", "Cr", "Cr", "Cr", "Ge", "Ge", "Ge", "Ge", "Cr", "Cr", "Cr", "Cr", "Cr", "Cr", "Cr", "Cr", "Cr", "Cr", "Cr", "Cr", "Ge", "Ge", "Ge", "Ge", "Cr", "Cr", "Cr", "Cr", "Cr", "Cr", "Cr", "Cr", "Cr", "Cr", "Cr", "Cr", "Ge", "Ge", "Ge", "Ge", "Cr", "Cr", "Cr", "Cr"], "cartesian_positions_angstrom": [[-0.725, 1.049, -15.783], [-0.725, 5.403, -15.783], [-0.724, 3.244, -15.76], [-0.724, 7.598, -15.76], [3.192, 4.319, -15.004], [-2.965, 4.319, -15.004], [1.548, 2.171, -14.975], [1.548, 6.524, -14.975], [-2.352, 2.136, -14.081], [-2.352, 6.49, -14.08], [-5.243, 4.355, -14.062], [0.914, 4.355, -14.062], [-0.065, 6.5, -13.346], [-0.065, 2.146, -13.346], [-1.362, 4.326, -13.122], [4.796, 4.326, -13.122], [1.566, 6.674, -11.587], [1.566, 2.32, -11.588], [-0.111, 7.613, -11.558], [-0.111, 3.26, -11.558], [3.16, 3.285, -11.548], [-2.997, 3.285, -11.548], [-1.579, 2.123, -11.426], [-1.579, 6.477, -11.426], [1.544, 5.463, -10.08], [1.543, 1.109, -10.08], [-0.0, 0.002, -10.056], [0.0, 4.357, -10.056], [3.082, 4.345, -10.035], [-3.076, 4.346, -10.035], [4.614, 5.402, -9.927], [-1.543, 5.401, -9.927], [1.54, 6.53, -8.492], [1.54, 2.176, -8.492], [0.009, 7.624, -8.487], [0.009, 3.27, -8.487], [-3.087, 3.266, -8.468], [3.069, 3.266, -8.468], [-1.539, 6.54, -8.445], [-1.539, 2.186, -8.444], [1.539, 1.09, -6.942], [1.538, 5.444, -6.942], [0.003, 0.002, -6.939], [0.002, 4.355, -6.939], [-3.08, 4.355, -6.931], [3.076, 4.356, -6.932], [-1.538, 5.444, -6.916], [-1.538, 1.09, -6.915], [1.539, 6.531, -5.395], [0.001, 3.268, -5.392], [-1.539, 6.533, -5.384], [-3.08, 3.267, -5.388], [-1.539, 2.18, -5.384], [3.077, 3.267, -5.388], [1.539, 2.177, -5.395], [0.001, 7.621, -5.393], [-3.079, 4.354, -3.848], [1.539, 5.442, -3.848], [0.0, 0.0, -3.848], [-1.539, 5.442, -3.848], [0.0, 4.354, -3.848], [-1.539, 1.088, -3.848], [3.079, 4.354, -3.848], [1.539, 1.088, -3.848], [-1.539, 6.531, -2.309], [-3.079, 3.265, -2.309], [1.539, 2.177, -2.309], [0.0, 7.619, -2.309], [1.539, 6.531, -2.309], [0.0, 3.265, -2.309], [-1.539, 2.177, -2.309], [3.079, 3.265, -2.309], [-6.157, 4.354, -0.77], [-1.539, 5.442, -0.77], [3.079, 4.354, -0.77], [1.539, 1.088, -0.77], [-3.079, 4.354, -0.77], [1.539, 5.442, -0.77], [0.0, 4.354, -0.77], [-1.539, 1.088, -0.77], [1.539, 2.177, 0.77], [0.0, 7.619, 0.77], [-1.539, 2.177, 0.77], [3.079, 3.265, 0.77], [-1.539, 6.531, 0.77], [-3.079, 3.265, 0.77], [1.539, 6.531, 0.77], [0.0, 3.265, 0.77], [3.079, 4.354, 2.309], [1.539, 1.088, 2.309], [0.0, 4.354, 2.309], [-1.539, 1.088, 2.309], [-6.157, 4.354, 2.309], [-1.539, 5.442, 2.309], [-3.079, 4.354, 2.309], [1.539, 5.442, 2.309], [-1.539, 2.177, 3.848], [3.079, 3.265, 3.848], [1.539, 6.531, 3.848], [0.0, 3.265, 3.848], [1.539, 2.177, 3.848], [0.0, 7.619, 3.848], [-1.539, 6.531, 3.848], [-3.079, 3.265, 3.848], [-0.001, 4.349, 5.404], [-1.53, 1.088, 5.386], [-3.079, 4.364, 5.369], [1.529, 5.445, 5.4], [3.078, 4.363, 5.369], [-4.628, 5.446, 5.4], [-0.0, -0.005, 5.404], [-1.53, 5.441, 5.386], [3.081, 3.22, 6.847], [-3.076, 3.221, 6.846], [-1.541, 2.167, 6.953], [-1.541, 6.521, 6.953], [1.537, 2.177, 6.97], [1.538, 6.531, 6.97], [-0.005, 3.285, 6.994], [-0.005, 7.638, 6.994], [3.118, 4.298, 8.344], [-3.039, 4.298, 8.343], [4.537, 5.458, 8.466], [-1.62, 5.458, 8.466], [1.649, 5.435, 8.476], [-4.508, 5.435, 8.476], [-0.026, 0.141, 8.502], [-0.026, 4.495, 8.502], [2.904, 6.495, 10.036], [2.904, 2.142, 10.036], [-4.55, 4.313, 10.261], [1.607, 4.313, 10.261], [0.63, 6.521, 10.981], [0.63, 2.167, 10.981], [-2.264, 4.303, 10.997], [3.893, 4.303, 10.997], [6.152, 4.338, 11.886], [-0.005, 4.338, 11.886], [-1.649, 2.13, 11.914], [-1.649, 6.484, 11.914], [-3.889, 5.412, 12.673], [2.268, 5.412, 12.673], [-3.889, 3.218, 12.698], [2.268, 3.218, 12.698], [-0.051, 2.144, 13.489], [-0.051, 6.498, 13.489], [-1.605, 4.316, 13.518], [4.552, 4.316, 13.518], [-5.437, 4.321, 14.345], [0.72, 4.321, 14.345], [-2.36, 2.138, 14.365], [-2.36, 6.492, 14.365], [1.482, 6.494, 15.194], [1.482, 2.14, 15.194], [-3.124, 4.316, 15.196], [3.033, 4.316, 15.196], [-0.822, 5.402, 16.008], [-0.822, 1.048, 16.008], [-0.822, 7.586, 16.008], [-0.822, 3.232, 16.008], [3.031, 6.494, 16.817], [3.031, 2.141, 16.817], [-4.677, 4.315, 16.819], [1.48, 4.315, 16.819], [3.792, 4.32, 17.667], [-2.365, 4.32, 17.667], [0.719, 6.492, 17.648], [0.719, 2.138, 17.648], [-1.593, 6.496, 18.523], [-1.593, 2.142, 18.523], [6.118, 4.315, 18.501], [-0.039, 4.315, 18.501]]}, "structure_relaxed_in_r2scan": {"lattice_angstrom": [[6.157, 4.354, 0.0], [-6.157, 4.354, 0.0], [2.903, -2.194, 35.113]], "species": ["Cr", "Cr", "Cr", "Cr", "Cr", "Cr", "Cr", "Cr", "Ge", "Ge", "Ge", "Ge", "Cr", "Cr", "Cr", "Cr", "Si", "Si", "C", "C", "C", "C", "Si", "Si", "C", "C", "Si", "Si", "Si", "Si", "C", "C", "Si", "Si", "C", "C", "C", "C", "Si", "Si", "C", "C", "Si", "Si", "Si", "Si", "C", "C", "Si", "C", "Si", "C", "Si", "C", "Si", "C", "Si", "C", "Si", "C", "Si", "C", "Si", "C", "Si", "C", "Si", "C", "Si", "C", "Si", "C", "Si", "C", "Si", "C", "Si", "C", "Si", "C", "Si", "C", "Si", "C", "Si", "C", "Si", "C", "Si", "C", "Si", "C", "Si", "C", "Si", "C", "Si", "C", "Si", "C", "Si", "C", "Si", "C", "Si", "C", "Si", "C", "Si", "C", "Si", "C", "C", "C", "Si", "Si", "Si", "Si", "C", "C", "Si", "Si", "C", "C", "C", "C", "Si", "Si", "Cr", "Cr", "Cr", "Cr", "Ge", "Ge", "Ge", "Ge", "Cr", "Cr", "Cr", "Cr", "Cr", "Cr", "Cr", "Cr", "Cr", "Cr", "Cr", "Cr", "Ge", "Ge", "Ge", "Ge", "Cr", "Cr", "Cr", "Cr", "Cr", "Cr", "Cr", "Cr", "Cr", "Cr", "Cr", "Cr", "Ge", "Ge", "Ge", "Ge", "Cr", "Cr", "Cr", "Cr"], "cartesian_positions_angstrom": [[-0.676, 1.076, -15.779], [-0.676, 5.43, -15.779], [-0.669, 3.26, -15.745], [-0.669, 7.613, -15.745], [3.205, 4.363, -15.014], [-2.952, 4.363, -15.014], [1.598, 2.195, -14.949], [1.598, 6.548, -14.949], [-2.312, 2.188, -14.082], [-2.312, 6.541, -14.082], [-5.188, 4.373, -14.038], [0.969, 4.373, -14.038], [-0.045, 6.491, -13.311], [-0.045, 2.137, -13.311], [-1.272, 4.375, -13.133], [4.885, 4.375, -13.133], [1.558, 6.664, -11.564], [1.558, 2.31, -11.564], [-0.125, 7.621, -11.582], [-0.125, 3.268, -11.582], [3.146, 3.277, -11.544], [-3.011, 3.277, -11.544], [-1.588, 2.118, -11.428], [-1.588, 6.471, -11.428], [1.532, 5.455, -10.074], [1.532, 1.102, -10.074], [-0.011, -0.004, -10.046], [-0.011, 4.35, -10.046], [3.076, 4.343, -10.026], [-3.081, 4.344, -10.026], [4.608, 5.397, -9.928], [-1.548, 5.397, -9.929], [1.532, 6.526, -8.486], [1.532, 2.173, -8.486], [0.0, 7.618, -8.487], [0.0, 3.264, -8.486], [-3.097, 3.264, -8.466], [3.06, 3.264, -8.466], [-1.548, 6.536, -8.443], [-1.549, 2.182, -8.443], [1.532, 1.087, -6.94], [1.533, 5.44, -6.94], [-0.004, -0.002, -6.937], [-0.004, 4.352, -6.937], [-3.088, 4.352, -6.929], [3.07, 4.352, -6.928], [-1.545, 5.441, -6.916], [-1.544, 1.087, -6.916], [1.536, 6.53, -5.394], [-0.003, 3.265, -5.392], [-1.542, 6.53, -5.384], [-3.082, 3.265, -5.387], [-1.542, 2.176, -5.384], [3.075, 3.264, -5.387], [1.536, 2.176, -5.393], [-0.002, 7.619, -5.392], [-3.079, 4.354, -3.848], [1.539, 5.442, -3.848], [0.0, 0.0, -3.848], [-1.539, 5.442, -3.848], [0.0, 4.354, -3.848], [-1.539, 1.088, -3.848], [3.079, 4.354, -3.848], [1.539, 1.088, -3.848], [-1.539, 6.531, -2.309], [-3.079, 3.265, -2.309], [1.539, 2.177, -2.309], [0.0, 7.619, -2.309], [1.539, 6.531, -2.309], [0.0, 3.265, -2.309], [-1.539, 2.177, -2.309], [3.079, 3.265, -2.309], [-6.157, 4.354, -0.77], [-1.539, 5.442, -0.77], [3.079, 4.354, -0.77], [1.539, 1.088, -0.77], [-3.079, 4.354, -0.77], [1.539, 5.442, -0.77], [0.0, 4.354, -0.77], [-1.539, 1.088, -0.77], [1.539, 2.177, 0.77], [0.0, 7.619, 0.77], [-1.539, 2.177, 0.77], [3.079, 3.265, 0.77], [-1.539, 6.531, 0.77], [-3.079, 3.265, 0.77], [1.539, 6.531, 0.77], [0.0, 3.265, 0.77], [3.079, 4.354, 2.309], [1.539, 1.088, 2.309], [0.0, 4.354, 2.309], [-1.539, 1.088, 2.309], [-6.157, 4.354, 2.309], [-1.539, 5.442, 2.309], [-3.079, 4.354, 2.309], [1.539, 5.442, 2.309], [-1.539, 2.177, 3.848], [3.079, 3.265, 3.848], [1.539, 6.531, 3.848], [0.0, 3.265, 3.848], [1.539, 2.177, 3.848], [0.0, 7.619, 3.848], [-1.539, 6.531, 3.848], [-3.079, 3.265, 3.848], [0.006, 4.35, 5.4], [-1.522, 1.088, 5.386], [-3.072, 4.362, 5.368], [1.536, 5.443, 5.402], [3.085, 4.362, 5.367], [-4.622, 5.443, 5.402], [0.006, -0.004, 5.4], [-1.523, 5.442, 5.386], [3.089, 3.22, 6.848], [-3.068, 3.22, 6.849], [-1.535, 2.167, 6.945], [-1.535, 6.521, 6.945], [1.55, 2.173, 6.964], [1.55, 6.527, 6.964], [0.008, 3.28, 6.991], [0.008, 7.633, 6.991], [3.133, 4.294, 8.347], [-3.024, 4.294, 8.347], [4.554, 5.454, 8.464], [-1.603, 5.454, 8.464], [1.668, 5.442, 8.498], [-4.489, 5.442, 8.498], [-0.014, 0.132, 8.483], [-0.014, 4.486, 8.483], [2.827, 6.542, 10.05], [2.827, 2.188, 10.05], [-4.561, 4.307, 10.228], [1.596, 4.307, 10.228], [0.588, 6.54, 10.956], [0.588, 2.186, 10.956], [-2.291, 4.352, 10.997], [3.866, 4.352, 10.997], [6.113, 4.36, 11.863], [-0.044, 4.36, 11.863], [-1.649, 2.173, 11.928], [-1.649, 6.527, 11.928], [-3.931, 5.424, 12.661], [2.226, 5.424, 12.661], [-3.923, 3.241, 12.694], [2.234, 3.241, 12.694], [-0.082, 2.16, 13.484], [-0.082, 6.514, 13.484], [-1.624, 4.335, 13.515], [4.533, 4.335, 13.515], [-5.464, 4.333, 14.345], [0.693, 4.333, 14.345], [-2.39, 2.154, 14.36], [-2.39, 6.507, 14.36], [1.465, 6.507, 15.209], [1.465, 2.153, 15.209], [-3.148, 4.331, 15.196], [3.009, 4.331, 15.196], [-0.847, 5.411, 16.014], [-0.847, 1.057, 16.014], [-0.847, 7.603, 16.014], [-0.847, 3.25, 16.014], [2.998, 6.506, 16.818], [2.998, 2.152, 16.818], [-4.703, 4.33, 16.832], [1.454, 4.33, 16.832], [3.769, 4.331, 17.683], [-2.388, 4.331, 17.683], [0.696, 6.505, 17.668], [0.696, 2.152, 17.668], [-1.614, 6.511, 18.544], [-1.614, 2.157, 18.544], [6.086, 4.332, 18.514], [-0.071, 4.332, 18.514]]}}], "run_times": ["structure search with the learned potential PET-MAD (172 atoms): 743 s on 16 vCPUs (Intel Xeon).", "r²SCAN relaxation in our DFT code (172 atoms): 115 s on 16 vCPUs (AMD EPYC).", "r²SCAN single point in our DFT code (172 atoms): 1,381 s on 16 vCPUs (Intel Xeon)."]}